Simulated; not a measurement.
{"formula": "SrCoPoO5", "space_group": "C2/c", "property": "electric field gradients and quadrupole couplings", "method": {"name": "r²SCAN+U (U = 2.3 eV on Co)", "program": "dft", "known_error": "In our tests on 74 crystals, none a known magnet or with a U, 83 quadrupole couplings lay typically 10% from the measured ones, but small ones can be far off, and in four salts with nearly degenerate d orbitals Fe's Mössbauer splittings were mostly 1.6 to 3 times too large."}, "notes": ["The gradients are for atoms at rest. Vzz is the tensor's principal value of largest size. A coupling is the size of eQVzz/h, for the isotope's tabulated quadrupole moment Q (Stone, IAEA, INDC(NDS)-0833, 2021). A site's number counts its element's sites in the structure's order.", "Spin–orbit coupling is left out, which can move the gradients at and beside Po. In our tests it moved some heavy elements' by next to nothing, and Bi's in Bi₂Se₃ by over half.", "We haven't compared a gradient at Po with measurement, so the known error doesn't cover it.", "The gradients are those of the magnetic state, whose order, uneven filling of the orbitals or slight distortion can give a site a gradient or an asymmetry that the structure's symmetry forbids. Where it makes a site's atoms differ, the largest is given. An NQR line leaves out the hyperfine field of that order, which would split it.", "The remaining notes are on the crystal's structure and ground state.", "Nearly all the compounds of Po from which the hull is built are copies of like elements' compounds, so a missing competing phase is likelier than usual.", "Without spin–orbit coupling, the gap in r²SCAN+U of a compound of Pb, Bi or Po can be far wider than the real one, as it is in PbTe and Bi₂Te₃.", "r²SCAN+U can choose the wrong magnetic order, or give one to a crystal that really has none."], "caution": "The crystal's structure or ground state is in some doubt; see the notes after the results.", "structure": {"cell": {"a": 7.005, "b": 9.598, "c": 7.721, "beta": 114.16}, "sites": [["Sr", "4e", 0, 0.3362, 0.25], ["Co", "4e", 0, 0.6899, 0.25], ["Po", "4a", 0, 0, 0], ["O", "4e", 0, 0.077, 0.25], ["O", "8f", 0.1025, 0.1975, 0.5979], ["O", "8f", 0.1938, 0.4449, 0.9202]], "relaxed_in": "r²SCAN+U (U = 2.3 eV on Co)", "starting_structure": "a guess, made by putting other elements into another crystal's structure, with its cell estimated from like compounds, by learned potentials and a fit to DFT's volumes"}, "values": {"sites": {"Sr": {"Vzz_1e21_V_per_m2": 13.0, "asymmetry": 0.03, "isotope": "87Sr", "quadrupole_coupling_size_MHz": 96.0, "highest_NQR_line_MHz": 16.0}, "Co": {"Vzz_1e21_V_per_m2": 4.58, "asymmetry": 0.21, "Vzz_axis": "at 66° to its shortest bond (to O)", "isotope": "59Co", "quadrupole_coupling_size_MHz": 46.5, "highest_NQR_line_MHz": 9.92}, "Po": {"Vzz_1e21_V_per_m2": 24.1, "asymmetry": 0.27}, "O1": {"Vzz_1e21_V_per_m2": 12.9, "asymmetry": 0.57, "isotope": "17O", "quadrupole_coupling_size_MHz": 8.0, "highest_NQR_line_MHz": 2.27}, "O2": {"Vzz_1e21_V_per_m2": 12.2, "asymmetry": 0.23, "isotope": "17O", "quadrupole_coupling_size_MHz": 7.56, "highest_NQR_line_MHz": 2.24}, "O3": {"Vzz_1e21_V_per_m2": 13.4, "asymmetry": 0.25, "isotope": "17O", "quadrupole_coupling_size_MHz": 8.28, "highest_NQR_line_MHz": 2.45}}}, "ground_state": {"method": "r²SCAN+U", "program": "dft", "energy_above_hull_meV_per_atom": 73, "magnetic_order": "antiferromagnetic"}, "notes_on_the_results": {"notes": ["By Löwdin's projections, Co's d orbitals hold 7.20 electrons, and dxy + dx²−y² − (dxz + dyz)/2 − dz² is +0.05, with z along the axis of Vzz. These counts move charge from anions to cations, so they compare only between sites with like neighbours, and to about 0.03 electron. A positive imbalance makes Vzz more positive, but uneven p orbitals, which aren't counted, often outweigh it.", "The remaining notes are on the crystal's structure and ground state.", "The electrons with a U may settle in several states, and this is the lowest that a search found in this cell.", "The ground state's band edges weren't searched for again with spin–orbit coupling, so its gap with that may be too wide."]}, "run_times": {"this_property": ["r²SCAN+U single point with electric field gradients (32 atoms, 90 k-points, spin-polarised): 98 s on 16 vCPUs (Intel Xeon).", "r²SCAN+U single point (32 atoms, 90 k-points, spin-polarised): 1.7 min on 16 vCPUs (Intel Xeon).", "Together these used 53 vCPU-minutes."]}}